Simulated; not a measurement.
{"formula": "IrCu2Zn6", "space_group": "P-3m1", "property": "relaxed structure and formation energy", "method": {"name": "r²SCAN", "program": "dft", "known_error": "On alloys and other crystals with few anions or none in our tests, it missed measured formation enthalpies by 0.05 eV per atom and volumes by 1.5% on average. Its competing phases and elements may have used any of our builds. Put on one zero, their energies agreed within 0.13 meV per atom in nine of ten, but about one magnetic run in fifty ended in another state."}, "notes": ["A learned potential took the relaxation's first steps, and DFT finished it. No distortion of lower symmetry was looked for, except any that an order of spins or orbitals brings, so the crystal may be unstable against one.", "The values with spin–orbit coupling rest on a further run, with no atom moved. All the others leave it out.", "The hull is built from a list of measured and predicted phases of these elements, in the same method. Most of those were relaxed by a learned potential and then loosely by DFT, which in a few left the potential's cell as it was.", "In our tests the cohesive energies of 22 transition metals missed by 0.4 eV per atom on average, and a compound carries its elements' errors in proportion.", "The states at the Fermi level are averaged over about 0.1 eV.", "A label such as Zn1 counts that element's sites, in the structure's order.", "The formation energy is relative to fcc Ir, fcc Cu and hcp Zn.", "Our list of phases has no other structure of this formula, so none was compared."], "structure": {"cell": {"a": 4.184, "c": 7.889}, "sites": [["Ir", "1a", 0, 0, 0], ["Cu", "2d", "1/3", "2/3", 0.2051], ["Zn", "2c", 0, 0, 0.3271], ["Zn", "2d", "1/3", "2/3", 0.5351], ["Zn", "2d", "1/3", "2/3", 0.8807]], "relaxed_in": "r²SCAN", "before_relaxation": {"source": "a calculated one from the Alexandria database", "space_group": "P-3m1", "cell": {"a": 4.241, "c": 8.037}, "sites": [["Ir", "1a", 0, 0, 0], ["Cu", "2d", "1/3", "2/3", 0.2038], ["Zn", "2c", 0, 0, 0.3253], ["Zn", "2d", "1/3", "2/3", 0.5345], ["Zn", "2d", "1/3", "2/3", 0.8809]]}}, "values": {"formation_energy_eV_per_atom": -0.105, "energy_above_hull_meV_per_atom": 89, "cohesive_energy_eV_per_atom": 2.74, "band_gap_eV": 0.0, "states_at_fermi_level_per_eV_per_atom": 0.3, "unenhanced_sommerfeld_coefficient_mJ_per_K2_per_mol_of_atoms": 0.7, "density_g_per_cm3": 9.88, "volume_Å3_per_atom": 13.29, "magnetic_order": "none", "formation_energy_with_spin_orbit_eV_per_atom": -0.101, "band_gap_with_spin_orbit_eV": 0.0, "states_at_fermi_level_with_spin_orbit_per_eV_per_atom": 0.31, "dimensions_of_bonding": 3, "is_polar": false, "nearest_neighbours_Å": {"Zn–Zn": 2.48, "Cu–Zn": 2.51, "Ir–Zn": 2.58}, "neighbours": {"Ir": "8 Zn (2 at 2.58 and 6 at 2.59 Å) and 6 Cu at 2.91 Å", "Cu": "8 Zn (3 at 2.51, 1 at 2.56 and 4 at 2.60 Å) and 3 Ir at 2.91 Å", "Zn1": "1 Ir at 2.58 Å, 3 Cu at 2.60 Å and 10 Zn (3 at 2.65, 1 at 2.73 and 6 at 2.92 Å)", "Zn2": "10 Zn at 2.48 to 2.92 Å and 1 Cu at 2.60 Å", "Zn3": "4 Cu (3 at 2.51 and 1 at 2.56 Å), 3 Ir at 2.59 Å and 4 Zn (1 at 2.73 and 3 at 2.92 Å)"}, "lowest_mixture_of_other_formulas": [{"formula": "IrCu2Zn4", "space_group": "I4/mmm", "share_of_atoms": 0.447, "formation_energy_eV_per_atom": -0.211, "structure_is_from": "our own calculations"}, {"formula": "Ir2Zn11", "space_group": "I-43m", "share_of_atoms": 0.307, "formation_energy_eV_per_atom": -0.225, "structure_is_from": "the Materials Project"}, {"formula": "Cu5Zn8", "space_group": "I-43m", "share_of_atoms": 0.246, "formation_energy_eV_per_atom": -0.126, "structure_is_from": "the Materials Project"}], "energy_above_that_mixture_meV_per_atom": 89}, "notes_on_the_results": {"notes": ["No lower state came from starting with parallel or opposed spins."]}, "run_times": {"relaxation_and_ground_state": ["The learned potential PET-MAD, first guess at the structure, which DFT may not use (9 atoms): 15 s on 4 vCPUs (AMD EPYC).", "r²SCAN single point, 9 runs (9 atoms): from 7 s (375 k-points, light settings) to 15 s (972 k-points) on 4 vCPUs (AMD EPYC), summing to 95 s.", "r²SCAN single point, 3 runs (18 atoms, spin-polarised, light settings): from 10 s (225 k-points) to 29 s (250 k-points) on 16 vCPUs (AMD EPYC), summing to 64 s.", "r²SCAN relaxation, 2 runs (9 atoms): 10 s (375 k-points, 6 steps) and 11 s (972 k-points, 5 steps) on 16 vCPUs (AMD EPYC).", "r²SCAN single point with band energies (9 atoms, 450 k-points, bands at 202 k-points): 9 s on 16 vCPUs (Intel Xeon).", "r²SCAN single point with density of states (9 atoms, 196 k-points, 1,568-point k-mesh for the density of states): 21 s on 4 vCPUs (AMD EPYC).", "r²SCAN+SOC single point with density of states (9 atoms, 196 k-points, 1,568-point k-mesh for the density of states): 20 s on 16 vCPUs (AMD EPYC).", "Together these used 39 vCPU-minutes."]}}